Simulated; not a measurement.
{"formula": "Li2MnF5", "space_group": "C2/c", "property": "Raman spectrum", "method": {"name": "harmonic modes at Γ, from force constants by displacements in r²SCAN+U, and Raman tensors by perturbation theory in PBEsol, with Placzek's formula for a powder's areas at 532 nm and 300 K, off resonance", "program": "The DFT code, with our own scripts for the modes, their symmetries and their areas", "known_error": "In our tests on 11 magnets with a gap, ten of them with a U, half of 62 measured Raman lines were met within 1.2%, and nine in ten within 3.8%."}, "notes": ["Strongest means of largest area. Widths aren't calculated, and a narrow line may stand taller.", "At third order the DFT code takes a magnet only in a GGA without a U, whose gap is usually far too narrow, and the response may then be several times too large. So the lines' areas, the permittivity and any longitudinal frequency are unsettled, and nothing that rests on them counts as a value.", "Only a few kinds of bond are examined in naming a mode's motion, so it may also stretch others.", "The magnetic order has less symmetry than the atoms, and the modes are averaged over its domains, so any splitting that it causes is left out.", "Scattering by magnons is left out.", "The remaining notes are on the crystal's structure and ground state.", "In our tests on five chlorides and bromides, the gap in r²SCAN with a U was up to 1.5 eV too narrow. We have tested no fluoride, whose gap may be several eV too narrow.", "r²SCAN+U can choose the wrong magnetic order, or give one to a crystal that really has none."], "caution": "Some of these results are doubtful; see the notes after them.", "values": {"lines_allowed_by_symmetry": 21, "strongest_line_cm-1": null, "strongest_line_percent_of_area": null, "strongest_line_efficiency_1e-9_per_cm_per_sr": null, "total_efficiency_1e-9_per_cm_per_sr": null, "lines": [{"frequency_cm-1": 104, "symmetry": "Bg", "area_percent_of_strongest": null, "kinetic_energy_and_motion": "F 97%"}, {"frequency_cm-1": 124, "symmetry": "Ag", "area_percent_of_strongest": null, "kinetic_energy_and_motion": "F 78%, Li 22%"}, {"frequency_cm-1": 147, "symmetry": "Bg", "area_percent_of_strongest": null, "kinetic_energy_and_motion": "F 84%, Li 16%"}, {"frequency_cm-1": 172, "symmetry": "Ag", "area_percent_of_strongest": null, "kinetic_energy_and_motion": "F 99%"}, {"frequency_cm-1": 187, "symmetry": "Bg", "area_percent_of_strongest": null, "kinetic_energy_and_motion": "F 97%"}, {"frequency_cm-1": 188, "symmetry": "Ag", "area_percent_of_strongest": null, "kinetic_energy_and_motion": "Li 63%, F 37%; stretches Li–F"}, {"frequency_cm-1": 229, "symmetry": "Ag", "area_percent_of_strongest": null, "kinetic_energy_and_motion": "F 74%, Li 26%"}, {"frequency_cm-1": 236, "symmetry": "Bg", "area_percent_of_strongest": null, "kinetic_energy_and_motion": "F 77%, Li 23%"}, {"frequency_cm-1": 275, "symmetry": "Bg", "area_percent_of_strongest": null, "kinetic_energy_and_motion": "F 61%, Li 39%; stretches Li–F"}, {"frequency_cm-1": 284, "symmetry": "Ag", "area_percent_of_strongest": null, "kinetic_energy_and_motion": "F 94%"}, {"frequency_cm-1": 301, "symmetry": "Bg", "area_percent_of_strongest": null, "kinetic_energy_and_motion": "F 62%, Li 38%; stretches Li–F"}, {"frequency_cm-1": 313, "symmetry": "Ag", "area_percent_of_strongest": null, "kinetic_energy_and_motion": "F 96%"}, {"frequency_cm-1": 359, "symmetry": "Bg", "area_percent_of_strongest": null, "kinetic_energy_and_motion": "F 83%, Li 17%"}, {"frequency_cm-1": 379, "symmetry": "Ag", "area_percent_of_strongest": null, "kinetic_energy_and_motion": "F 71%, Li 29%; stretches Li–F and Mn–F"}, {"frequency_cm-1": 389, "symmetry": "Bg", "area_percent_of_strongest": null, "kinetic_energy_and_motion": "F 57%, Li 43%; stretches Li–F"}, {"frequency_cm-1": 410, "symmetry": "Bg", "area_percent_of_strongest": null, "kinetic_energy_and_motion": "Li 59%, F 41%; stretches Li–F"}, {"frequency_cm-1": 414, "symmetry": "Ag", "area_percent_of_strongest": null, "kinetic_energy_and_motion": "Li 61%, F 39%; stretches Li–F"}, {"frequency_cm-1": 454, "symmetry": "Ag", "area_percent_of_strongest": null, "kinetic_energy_and_motion": "Li 86%; stretches Li–F"}, {"frequency_cm-1": 470, "symmetry": "Bg", "area_percent_of_strongest": null, "kinetic_energy_and_motion": "F 54%, Li 46%"}, {"frequency_cm-1": 547, "symmetry": "Ag", "area_percent_of_strongest": null, "kinetic_energy_and_motion": "F 98%; stretches Mn–F"}, {"frequency_cm-1": 561, "symmetry": "Bg", "area_percent_of_strongest": null, "kinetic_energy_and_motion": "F 87%; stretches Mn–F and Li–F"}], "optical_modes_by_where_symmetry_allows_them": {"Raman": "10Ag + 11Bg", "infrared": "12Au + 12Bu"}, "mean_electronic_permittivity_in_PBEsol": null}, "structure": {"cell": {"a": 9.902, "b": 4.968, "c": 7.365, "beta": 112.19}, "sites": [["Li", "8f", 0.1334, 0.4908, 0.238], ["Mn", "4a", 0, 0, 0], ["F", "4e", 0, 0.7842, 0.25], ["F", "8f", 0.0852, 0.3123, 0.4531], ["F", "8f", 0.1804, 0.1485, 0.148]], "relaxed_in": "r²SCAN+U (U = 1.7 eV on Mn)", "starting_structure": "a measured one from the Crystallography Open Database"}, "ground_state": {"method": "r²SCAN+U", "program": "dft", "energy_above_hull_meV_per_atom": 0, "magnetic_order": "antiferromagnetic"}, "notes_on_the_results": {"notes": ["Those differ slightly, which adds to the error of any difference between the runs, and can by itself fail a check.", "By the unsettled areas, the line of largest area, at 561 cm⁻¹ and of symmetry Bg, has an efficiency of 1121 × 10⁻⁹ per cm and steradian, and 44% of the area of all the lines. Together, they have 2532 × 10⁻⁹ per cm and steradian.", "In the vibration at 561 cm⁻¹, with the largest move of an atom taken as 0.1 Å, the first-order changes of length include −0.10 to +0.10 Å for Mn–F (1.86 to 2.13 Å long, and changing most at 1.86) and −0.14 to +0.14 Å for Li–F (1.88 to 2.20 Å long, and changing most at 1.88).", "For the three strongest lines by the unsettled areas, the sites with at least 15% of the kinetic energy are: F3 (48%) and F2 (25%) in the Bg line at 561 cm⁻¹; F3 (51%) and F2 (45%) in the Ag line at 547 cm⁻¹; F2 (40%), F3 (28%) and F1 (26%) in the Ag line at 284 cm⁻¹. An element's sites are numbered in the structure's order.", "With a least direct gap of only 1.11 eV in PBEsol, the Raman strengths are rough, and in our test a gap of 1.2 eV gave ZnO the wrong strongest line. They grow fast as a gap narrows, so any error in the gap shows in them, and a laser of 2.33 eV that is near the real gap, or above it, gives other strengths, by resonance.", "A separate calculation of its harmonic spectrum, by frozen waves, found no imaginary mode at its own wavevectors."]}, "run_times": {"this_property": ["r²SCAN+U finite-difference Γ-point phonons with their ground state (32 atoms, 60 k-points, spin-polarised): 30 min on 16 vCPUs (AMD EPYC).", "PBEsol single point (32 atoms, 30 k-points, spin-polarised): 12 s on 16 vCPUs (Intel Xeon).", "PBEsol DFPT Raman tensors and χ⁽²⁾ with their ground state (32 atoms, 36 k-points, 4×4×4 k-mesh for the field's response in a reduced basis, spin-polarised): 65 min on 16 vCPUs (Intel Xeon).", "PBEsol single point, 2 runs (32 atoms, spin-polarised): 13 s (30 k-points) and 70 s (120 k-points) on 16 vCPUs (Intel Xeon).", "PBEsol single point with band energies, 2 runs (32 atoms, 120 k-points, spin-polarised): 88 s (bands at 62 k-points) and 2.0 min (bands at 116 k-points) on 16 vCPUs (Intel Xeon).", "Together these used 27 vCPU-hours."]}}